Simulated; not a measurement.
{"formula": "HgSe", "space_group": "Pmmn", "property": "orbital make-up of the electronic states", "method": {"name": "r²SCAN+rVV10, with Löwdin's projections of the states", "program": "our DFT code", "known_error": "In our tests on 61 crystals, our DFT code and VASP agreed within 0.05 eV on a centre and 1 point on a share nine times in ten, but another choice of orbitals often changes a share by 10 to 60% of itself, and typically moves a centre by 0.1 eV, or by 0.3 for an early metal's d and 0.7 for a metal's p."}, "notes": ["Our DFT code projects the states on free atoms' orbitals, made orthogonal by Löwdin's method, and our own script averages over energy, so counts and shares are approximate.", "A shell's centre is the mean energy of the middle 80% of its filled states, over all its element's atoms, and its marks are the means around their 10% and 90% points. Its count includes its share of the bonds, so a formally empty shell has one too.", "Energies are from the Fermi level, and states are counted down to −17 eV. A shell may have gaps between its marks, so its centre is a mean and needn't be a level. Weight in a distant band can pull a mark far out, and the centre too.", "Densities of states are of both spins, and are converged to about 5%, except beside narrow peaks and in dips. Those at the Fermi level are averaged over about 0.1 eV, so beside a steep edge they take in its tail.", "The rest of the states lies in shells that aren't named, such as most elements' outer s, or in no orbital, as between the atoms. Most metals' empty p shells aren't projected on, so their neighbours' counts and shares take in part of that weight.", "These states are calculated without spin–orbit coupling, which would split Hg 5d and Se 4p."], "caution": "The crystal's structure or ground state is in some doubt; see the notes after the results.", "values": {"filled_shells": {"Hg 5d": {"electrons_per_atom": 9.9, "centre_eV": -6.86, "lower_mark_eV": -7.4, "upper_mark_eV": -5.8}, "Se 4p": {"electrons_per_atom": 4.9, "centre_eV": -2.6, "lower_mark_eV": -6.4, "upper_mark_eV": -0.9}}, "states_at_the_fermi_level_per_eV_per_atom": 0.001, "mean_states_per_eV_per_atom_in_ranges_from_the_fermi_level": {"−1.5 to 0 eV": 0.56, "−0.3 to 0 eV": 0.045, "0 to 0.3 eV": 0.001, "0 to 1.5 eV": 0.071}, "shares_at_the_fermi_level_percent": {"Se 4p": 85, "Hg 5d": 12, "the rest": 4}, "states_at_the_fermi_level_per_eV_per_atom_of_its_element": {"Hg 5d": 0.0, "Se 4p": 0.003}}, "structure": {"origin_choice": 2, "cell": {"a": 4.344, "b": 12.876, "c": 5.981}, "sites": [["Hg", "2a", 0.25, 0.25, 0.0054], ["Hg", "4e", 0.25, 0.6089, 0.577], ["Se", "2b", 0.25, 0.75, 0.263], ["Se", "4e", 0.25, 0.064, 0.1987]], "relaxed_in": "r²SCAN+rVV10", "starting_structure": "a calculated one from the Alexandria database"}, "ground_state": {"method": "r²SCAN+rVV10", "program": "our DFT code", "energy_above_hull_meV_per_atom": 77, "magnetic_order": "none"}, "notes_on_the_results": {"notes": ["Within 1.5 eV of the Fermi level the density of states, per eV and atom and averaged over about 0.1 eV, is highest (0.95) at −1.45 eV. It stays above half of that from −2.93 to −0.58 eV, which reaches beyond those 1.5 eV. Unaveraged, it is under 0.002, as in a gap or a very light band, from about −0.03 to +0.28 eV.", "The remaining notes are on the crystal's structure and ground state.", "The crystal's relaxation moved far from the starting structure.", "The crystal lies 77 meV per atom above another structure of this formula, one from the Materials Project in space group P3_221.", "Another structure of this formula, a measured one (COD 9000047) in space group F-43m, lies 53 meV per atom below the crystal.", "The ground state's bands, in r²SCAN+rVV10, touch or overlap only slightly, and that functional can close a real gap."]}, "run_times": {"this_property": ["Our DFT code, r²SCAN+rVV10 single point with density of states (12 atoms, 144 k-points, 825-point k-mesh for the density of states): 69 s on 16 vCPUs (Intel Xeon)."]}}